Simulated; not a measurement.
{"material": "amorphous Sb₄₃S₅₇", "nominal_atomic_percent": {"S": 57.0, "Sb": 43.0}, "how_its_cells_were_made": "A learned potential (a NEP) cooled 6 melts of about 100 atoms (starting temperature 1200 K) at 0.7 K/ps, under 0.3 GPa, and another, PET-MAD, annealed them. VASP, in r²SCAN+rVV10 without spin, then relaxed each glass's atoms and volume at 0 K. The melts were cooled under a load, which was chosen to bring six trial glasses near their measured densities. So fast a quench leaves more disorder than a real glass has, and the composition may really crystallise or unmix.", "cell": "Number 2 of 6. One cell's values scatter about the glass's.", "atoms_in_the_cell": {"S": 58, "Sb": 44}, "structure": {"method": "A learned potential's quench, last relaxed in r²SCAN+rVV10 by our DFT code.", "cubic_cell_side_angstrom": 14.247, "positions_angstrom": {"S": [[1.98, 12.8, 1.57], [1.7, 4.27, 3.92], [10.12, 1.49, 4.63], [8.51, 5.38, 8.82], [14.1, 6.14, 1.47], [7.78, 8.93, 13.82], [11.18, 8.53, 0.51], [1.55, 10.1, 10.98], [10.28, 12.4, 12.54], [11.2, 12.7, 6.7], [1.0, 9.81, 7.46], [2.28, 12.83, 8.57], [10.27, 7.3, 4.32], [12.38, 1.33, 0.18], [8.28, 8.2, 6.92], [10.19, 10.29, 9.22], [10.43, 6.62, 11.71], [2.53, 6.2, 13.09], [6.59, 7.26, 3.53], [7.77, 12.15, 7.54], [5.21, 9.79, 5.74], [6.76, 12.41, 13.5], [0.48, 6.46, 10.03], [12.01, 1.15, 10.9], [13.95, 3.9, 12.71], [3.76, 0.59, 13.76], [9.05, 1.85, 13.52], [8.87, 1.89, 8.17], [14.08, 4.85, 6.92], [4.56, 10.29, 1.09], [7.33, 0.79, 2.51], [13.26, 12.09, 9.75], [5.37, 6.14, 7.13], [1.02, 7.83, 4.24], [6.33, 2.74, 5.33], [0.94, 9.51, 0.93], [13.24, 2.17, 4.62], [13.33, 10.9, 4.5], [5.45, 0.68, 8.02], [8.65, 4.22, 3.03], [1.5, 13.9, 5.06], [10.69, 4.47, 6.0], [2.82, 3.15, 11.14], [13.02, 9.5, 12.34], [5.15, 12.33, 10.36], [11.78, 3.9, 9.4], [3.71, 1.61, 2.88], [3.11, 3.68, 7.78], [0.95, 0.67, 12.03], [13.99, 0.75, 8.06], [11.19, 4.66, 0.84], [9.07, 12.44, 3.61], [5.16, 9.33, 11.7], [5.12, 4.01, 13.91], [6.65, 6.03, 11.79], [12.14, 12.13, 1.23], [6.22, 1.67, 11.13], [5.21, 13.28, 4.92]], "Sb": [[8.81, 5.12, 0.73], [0.88, 1.83, 6.25], [6.42, 3.15, 2.93], [9.7, 9.84, 4.06], [6.02, 8.46, 7.7], [4.27, 1.28, 5.38], [9.0, 7.96, 1.55], [0.12, 6.36, 12.55], [11.28, 3.17, 13.08], [13.57, 8.42, 2.48], [2.86, 5.99, 6.92], [8.38, 7.18, 10.48], [7.75, 10.81, 9.65], [5.74, 7.67, 13.43], [8.18, 6.29, 5.22], [9.66, 12.27, 0.86], [2.57, 10.47, 2.45], [0.18, 12.41, 7.39], [10.98, 2.12, 6.85], [11.86, 5.71, 7.74], [8.13, 0.11, 4.87], [6.76, 9.7, 3.82], [4.28, 0.4, 10.2], [5.33, 12.5, 7.32], [12.98, 13.91, 12.59], [2.69, 3.74, 13.53], [9.87, 0.92, 1.35], [9.39, 3.42, 9.99], [2.03, 6.3, 2.58], [0.53, 0.27, 2.87], [10.9, 12.64, 9.15], [13.66, 9.49, 9.94], [2.85, 10.43, 8.91], [10.62, 9.06, 12.43], [4.54, 11.44, 12.86], [2.85, 7.02, 9.65], [5.98, 1.7, 13.57], [11.59, 10.3, 6.26], [4.39, 4.53, 9.75], [4.33, 13.81, 1.71], [8.13, 13.1, 11.52], [13.54, 4.66, 4.48], [0.02, 2.39, 10.56], [12.35, 12.96, 3.51]]}}, "density": {"method": "The volume that VASP's r²SCAN+rVV10 gave after the learned potential's quench.", "known_error": "It was about 4% under the measured density in 32 chalcogenide glasses and films.", "g_per_cm3": 4.14}, "thermal_conductivity": {"method": "Calculated by the harmonic theory of Allen and Feldman, in r²SCAN+rVV10 without spin, by our plane-wave PAW DFT code. That relaxed the cell's atoms again at its volume, to 0.003 eV/Å, and found its force constants by perturbation theory, at 300 eV and Γ. They were interpolated to 4×4×4 wavevectors, with the long-ranged forces of the Born charges. A mode's diffusivity sums its couplings to the others by the heat flux, and we gave that sum's delta function a Gaussian's standard deviation of 0.44 meV, which is four spacings of the lower half of the modes. The modes have Bose–Einstein statistics, and the structure is frozen at every temperature. Anharmonicity, the long free paths of sound waves, any electrons' heat and a film's interfaces are left out.", "known_error": "It usually reads low, and it failed its check on changes. For about 35 chalcogenide glasses and films at room temperature, it gave a median of about 0.75 of the measured value, and 0.6 to 1.15 for eight in ten. Most bulk selenides read about 0.7, as did Ge₂Sb₂Te₅, the best-measured film, while one laboratory's films and two Te-rich glasses mostly read high. It followed the changes among bulk Ge–Ga–Se glasses, but among like tellurides it did worse than assuming none. Other temperatures are unchecked, and many such glasses soften or crystallise below 600 K.", "at_300_k_w_per_m_k": 0.202, "along_x_y_and_z_at_300_k_w_per_m_k": [0.2, 0.198, 0.208], "by_temperature_w_per_m_k": {"100 K": 0.16, "150 K": 0.181, "200 K": 0.192, "250 K": 0.198, "300 K": 0.202, "400 K": 0.206, "500 K": 0.208, "600 K": 0.209}}, "dielectric_response": {"method": "Perturbation theory in r²SCAN+rVV10 by our DFT code, on one shifted k-point, with the ions' part from the harmonic modes at Γ. One soft mode can dominate that part in a cell.", "known_error": "These weren't checked against measurements, and defect levels in a quenched cell's gap can inflate them. In 99 chalcogenide cells the electronic constant was a median 6% above that of a method in VASP, and the static one 9%. In this cell, the program warned that the k-points may be too few for this response.", "electronic_dielectric_constant": 8.76, "static_dielectric_constant": 20.5, "mean_born_charges_e": {"S": -2.17, "Sb": 2.87}}, "run_times": ["r²SCAN+rVV10 relaxation, perturbation theory with a field and Allen–Feldman sums in our DFT code (102 atoms): 633 s on 16 vCPUs (AMD EPYC)."]}